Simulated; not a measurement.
{"formula": "Sr2LaPtO6", "space_group": "P2_1/c", "property": "surface energy and work function", "of": {"face": "(0 0 1)", "terminations": ["O, with 2 Sr at 0.21 Å beneath it as cut", "2 O, with LaPt at 0.43 Å beneath it as cut"]}, "method": {"name": "r²SCAN on a slab", "program": "dft", "known_error": "In our r²SCAN tests on four faces of Fe and Ni, work functions were 0.25 to 1.0 eV too low, and Fe's mean surface energy matched measurement; other magnets' are untested."}, "notes": ["The slab was started in the crystal's magnetic order, and no other was tried at the face.", "The surface stress is rough: in our test on one face of a metal, it went from 0.8 to 1.9 N/m with the mesh and the thickness.", "The moments are sizes, for each element's outermost atoms, however deep those lie. Each is within a sphere whose radius is about 0.4 of its atom's shortest bond, so a change in that bond at the face changes the value by that alone.", "The cut breaks 16.9 Sr–O (2.54 to 3.07 Å), 2.8 La–O (2.36 Å) and 2.8 Pt–O (1.97 Å) bonds per nm², for the two new faces together.", "The slab's two sides differ, so its energy and stress are their means, and any pair of numbers is in the order of the terminations.", "The slab is bare and stoichiometric. A learned potential (PET-OMat) chose its cut and starting positions, from which r²SCAN relaxed it, with its middle held. A reconstruction may have been missed, and no other thickness was tried.", "The values leave out spin–orbit coupling.", "The remaining notes are on the crystal's structure and ground state.", "Without a U, r²SCAN can turn an insulating oxide or halide with moments into a metal.", "The magnetic orders were compared without spin–orbit coupling, which is strong on Pt, and can change which is lowest.", "r²SCAN can give a metal moments that are too large, or that the real one lacks, and can choose the wrong order."], "structure": {"cell": {"a": 5.9, "b": 6.006, "c": 10.135, "beta": 124.49}, "sites": [["Sr", "4e", 0.2683, 0.0459, 0.7514], ["La", "2a", 0, 0, 0], ["Pt", "2d", 0.5, 0, 0.5], ["O", "4e", 0.1827, 0.0294, 0.2752], ["O", "4e", 0.2816, 0.6951, 0.0496], ["O", "4e", 0.3689, 0.2333, 0.0537]], "relaxed_in": "r²SCAN", "starting_structure": "a calculated one from the Alexandria database", "slab": {"atoms": 40, "thickness_A": 16.7, "surface_cell": {"a": 5.9, "b": 6.01, "gamma": 90.0}}}, "values": {"mean_surface_energy_J_per_m2": 1.07, "work_function_eV": [3.69, 4.2], "mean_tensile_surface_stress_averaged_over_directions_N_per_m": 0.4, "outer_atoms_move_out_from_slab_middle_A": [{"O": -0.09}, {"O": -0.3}], "moment_within_spheres_of_topmost_atoms_μB": [{"Pt": 0.34}, {"Pt": 0.29}], "their_moment_within_spheres_in_the_crystal_μB": [{"Pt": 0.35}, {"Pt": 0.35}]}, "ground_state": {"method": "r²SCAN", "program": "dft", "energy_above_hull_meV_per_atom": 41, "magnetic_order": "ferromagnetic"}, "notes_on_the_results": {"notes": ["The remaining notes are on the crystal's structure and ground state.", "Spin–orbit coupling takes the ground state's density of states at the Fermi level from 0.36 to 0.50 per eV per atom.", "Spin–orbit coupling takes the ground state's largest spin moment from 0.35 to 0.21 μB."]}, "run_times": {"this_property": ["The learned potential PET-OMat, first guess at the structure, which DFT may not use (20 atoms): 10 s on 4 vCPUs (AMD EPYC).", "The learned potential PET-OMat, screening and relaxations of candidate slabs, 3 runs (at most 96 atoms): from 2.6 min (1 face) to 11 min (14 faces) on 16 vCPUs (AMD EPYC), summing to 16 min.", "r²SCAN relaxation in a fixed cell, 4 runs (40 atoms, spin-polarised, cell with vacuum): from 1.7 min (35 k-points, 6 steps) to 9.3 min (30 k-points, 15 steps) on 16 vCPUs, summing to 19 min.", "r²SCAN single point, 7 runs (spin-polarised): from 37 s (20 atoms, 770 k-points) to 6.5 min (40 atoms, 90 k-points, cell with vacuum) on 16 vCPUs, summing to 19 min.", "Together these used 15 vCPU-hours.", "These runs were for 4 cuts of its faces together."]}}